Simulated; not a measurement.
{"series": "The ions of RuClₙ(CO), in the gas", "what_changes": "the number of Cl ligands, n", "about": "These values are gathered from the members' own records, and the series may have further members that aren't given here. A pair of members is compared in the methods that have both. The methods disagree on it if two put it in opposite orders, each by more than any stated margin, and it's otherwise too close to tell if one is within that margin. Signs are counted likewise. A percentage is null where the mean size is within the margin. Agreement between methods doesn't show that they're right.", "quantities": [{"quantity": "the vertical ionisation energy, in eV", "methods_and_checks": ["Single points in PySCF, in a triple-zeta basis with diffuse functions (quadruple zeta for CCSD(T)), on ωB97X-D3(BJ) structures, with a shared spin–orbit shift and, unless the value is vertical, zero-point energy. A member may never have been made. The check that follows covers only the members that are marked as within it. On 24 measured vertical ionisation energies of transition metals' compounds (d⁰ and d¹⁰ halides and oxides, metallocenes and two carbonyls), ωB97M-V is off by a mean of 0.22 eV (2.3%), which passes the limit of 5% that was set beforehand, as do its trends."], "members": [{"member": "Ru(CO)", "ωB97M-V": 7.68, "PBE0-D3(BJ)": 7.75, "r²SCAN-D4": 7.87, "B2GP-PLYP-D3(BJ)": 7.85, "CCSD(T)": 7.7}, {"member": "RuCl(CO)", "note": "The doublet of RuCl(CO) lies too close to its quartet to be sure of its spin.", "ωB97M-V": 9.38, "PBE0-D3(BJ)": 9.31, "r²SCAN-D4": 9.29, "B2GP-PLYP-D3(BJ)": 9.4, "CCSD(T)": 9.39}, {"member": "RuCl2(CO)", "ωB97M-V": 9.62, "PBE0-D3(BJ)": 9.41, "r²SCAN-D4": 9.2, "B2GP-PLYP-D3(BJ)": 9.43, "CCSD(T)": 9.5}], "agreement": {"margin": 0.05, "all methods": {"on_each_member's_sign": {"agree": 3, "disagree": 0}, "on_each_pair's_order": {"agree": 2, "disagree": 1}}, "PBE0-D3(BJ) against ωB97M-V": {"on_each_member's_sign": {"agree": 3, "disagree": 0}, "on_each_pair's_order": {"agree": 3, "disagree": 0}, "mean_difference": -0.07, "mean_absolute_difference_as_percent_of_the_mean_size": 1.3, "mean_absolute_difference_in_changes_between_members_as_percent_of_their_mean_size": 14.4}, "r²SCAN-D4 against ωB97M-V": {"on_each_member's_sign": {"agree": 3, "disagree": 0}, "on_each_pair's_order": {"agree": 2, "disagree": 1}, "mean_difference": -0.107, "mean_absolute_difference_as_percent_of_the_mean_size": 2.6, "mean_absolute_difference_in_changes_between_members_as_percent_of_their_mean_size": 31.4}, "B2GP-PLYP-D3(BJ) against ωB97M-V": {"on_each_member's_sign": {"agree": 3, "disagree": 0}, "on_each_pair's_order": {"agree": 2, "disagree": 0, "too_close_to_tell": 1}, "mean_difference": 0.0, "mean_absolute_difference_as_percent_of_the_mean_size": 1.4, "mean_absolute_difference_in_changes_between_members_as_percent_of_their_mean_size": 18.6}, "CCSD(T) against ωB97M-V": {"on_each_member's_sign": {"agree": 3, "disagree": 0}, "on_each_pair's_order": {"agree": 3, "disagree": 0}, "mean_difference": -0.03, "mean_absolute_difference_as_percent_of_the_mean_size": 0.6, "mean_absolute_difference_in_changes_between_members_as_percent_of_their_mean_size": 7.2}}}, {"quantity": "the adiabatic ionisation energy, in eV", "methods_and_checks": ["Single points in PySCF, in a triple-zeta basis with diffuse functions (quadruple zeta for CCSD(T)), on ωB97X-D3(BJ) structures, with a shared spin–orbit shift and, unless the value is vertical, zero-point energy. A member may never have been made. Each ion has the lowest form that any start reached. Other isomers weren't searched for, and may lie lower. The check that follows covers only the members that are marked as within it. On 23 measured adiabatic ionisation energies of transition metals' compounds (small oxides, carbonyls, Cp compounds and three monofluorides), ωB97M-V is off by a mean of 0.22 eV (2.9%), which passes the limit of 5% that was set beforehand, as do its trends."], "members": [{"member": "Ru(CO)", "ωB97M-V": 7.4, "PBE0-D3(BJ)": 7.59, "r²SCAN-D4": 7.8, "B2GP-PLYP-D3(BJ)": 7.68, "CCSD(T)": 7.53}, {"member": "RuCl(CO)", "note": "The doublet of RuCl(CO) lies too close to its quartet to be sure of its spin.", "ωB97M-V": 8.45, "PBE0-D3(BJ)": 8.55, "r²SCAN-D4": 8.51, "B2GP-PLYP-D3(BJ)": 8.6, "CCSD(T)": 8.63}, {"member": "RuCl2(CO)", "note": "The doublet of RuCl2(CO)⁺ lies too close to its quartet to be sure of its spin.", "ωB97M-V": 9.28, "PBE0-D3(BJ)": 9.17, "r²SCAN-D4": 9.07, "B2GP-PLYP-D3(BJ)": 9.19, "CCSD(T)": 9.24}], "agreement": {"margin": 0.05, "all methods": {"on_each_member's_sign": {"agree": 3, "disagree": 0}, "on_each_pair's_order": {"agree": 3, "disagree": 0}}, "PBE0-D3(BJ) against ωB97M-V": {"on_each_member's_sign": {"agree": 3, "disagree": 0}, "on_each_pair's_order": {"agree": 3, "disagree": 0}, "mean_difference": 0.06, "mean_absolute_difference_as_percent_of_the_mean_size": 1.6, "mean_absolute_difference_in_changes_between_members_as_percent_of_their_mean_size": 16.0}, "r²SCAN-D4 against ωB97M-V": {"on_each_member's_sign": {"agree": 3, "disagree": 0}, "on_each_pair's_order": {"agree": 3, "disagree": 0}, "mean_difference": 0.0833, "mean_absolute_difference_as_percent_of_the_mean_size": 2.7, "mean_absolute_difference_in_changes_between_members_as_percent_of_their_mean_size": 32.4}, "B2GP-PLYP-D3(BJ) against ωB97M-V": {"on_each_member's_sign": {"agree": 3, "disagree": 0}, "on_each_pair's_order": {"agree": 3, "disagree": 0}, "mean_difference": 0.113, "mean_absolute_difference_as_percent_of_the_mean_size": 2.1, "mean_absolute_difference_in_changes_between_members_as_percent_of_their_mean_size": 19.7}, "CCSD(T) against ωB97M-V": {"on_each_member's_sign": {"agree": 3, "disagree": 0}, "on_each_pair's_order": {"agree": 3, "disagree": 0}, "mean_difference": 0.09, "mean_absolute_difference_as_percent_of_the_mean_size": 1.4, "mean_absolute_difference_in_changes_between_members_as_percent_of_their_mean_size": 11.7}}}, {"quantity": "the adiabatic electron affinity, in eV", "methods_and_checks": ["Single points in PySCF, in a triple-zeta basis with diffuse functions (quadruple zeta for CCSD(T)), on ωB97X-D3(BJ) structures, with a shared spin–orbit shift and, unless the value is vertical, zero-point energy. A member may never have been made. Each ion has the lowest form that any start reached. Other isomers weren't searched for, and may lie lower. The check that follows covers only the members that are marked as within it. On 36 measured adiabatic electron affinities of transition metals' compounds (mostly oxides and carbonyls, with only two halides), ωB97M-V is off by a mean of 0.20 eV (9.8%), which passes the limit of 12% that was set beforehand, as do its trends."], "members": [{"member": "Ru(CO)", "note": "ωB97M-V is 0.42 eV from CCSD(T) for this value, so the main value is unsure. In the reference determinant of CCSD(T), Ru(CO)⁻ is a mixture of spins (⟨S²⟩ is 1.14, against 0.75 for a pure doublet), which makes CCSD(T) and B2GP-PLYP-D3(BJ) less sure.", "ωB97M-V": 0.92, "PBE0-D3(BJ)": 1.03, "r²SCAN-D4": 1.2, "B2GP-PLYP-D3(BJ)": 1.07, "CCSD(T)": 1.33}, {"member": "RuCl(CO)", "note": "The doublet of RuCl(CO) lies too close to its quartet to be sure of its spin.", "ωB97M-V": 2.43, "PBE0-D3(BJ)": 2.45, "r²SCAN-D4": 2.58, "B2GP-PLYP-D3(BJ)": 2.7, "CCSD(T)": 2.53}, {"member": "RuCl2(CO)", "ωB97M-V": 3.15, "PBE0-D3(BJ)": 3.07, "r²SCAN-D4": 3.12, "B2GP-PLYP-D3(BJ)": 3.38, "CCSD(T)": 3.3}], "agreement": {"margin": 0.05, "all methods": {"on_each_member's_sign": {"agree": 3, "disagree": 0}, "on_each_pair's_order": {"agree": 3, "disagree": 0}}, "PBE0-D3(BJ) against ωB97M-V": {"on_each_member's_sign": {"agree": 3, "disagree": 0}, "on_each_pair's_order": {"agree": 3, "disagree": 0}, "mean_difference": 0.0167, "mean_absolute_difference_as_percent_of_the_mean_size": 3.2, "mean_absolute_difference_in_changes_between_members_as_percent_of_their_mean_size": 8.5}, "r²SCAN-D4 against ωB97M-V": {"on_each_member's_sign": {"agree": 3, "disagree": 0}, "on_each_pair's_order": {"agree": 3, "disagree": 0}, "mean_difference": 0.133, "mean_absolute_difference_as_percent_of_the_mean_size": 7.1, "mean_absolute_difference_in_changes_between_members_as_percent_of_their_mean_size": 13.9}, "B2GP-PLYP-D3(BJ) against ωB97M-V": {"on_each_member's_sign": {"agree": 3, "disagree": 0}, "on_each_pair's_order": {"agree": 3, "disagree": 0}, "mean_difference": 0.217, "mean_absolute_difference_as_percent_of_the_mean_size": 10.0, "mean_absolute_difference_in_changes_between_members_as_percent_of_their_mean_size": 5.4}, "CCSD(T) against ωB97M-V": {"on_each_member's_sign": {"agree": 3, "disagree": 0}, "on_each_pair's_order": {"agree": 3, "disagree": 0}, "mean_difference": 0.22, "mean_absolute_difference_as_percent_of_the_mean_size": 10.2, "mean_absolute_difference_in_changes_between_members_as_percent_of_their_mean_size": 13.9}}}, {"quantity": "the peak of the total cross section for ionisation by electrons, in Å²", "methods_and_checks": ["The binary-encounter-Bethe (BEB) model, on PySCF's Hartree–Fock orbitals with its threshold moved to DFT's ionisation energy, or on G₀W₀'s levels from ωB97X-D3(BJ). Both have core potentials beyond Ne. On 1 measured peak cross section of a transition metal's compound, BEB on Hartree–Fock's levels is off by 0.30 Å² (2.0%), but that is too few to judge."], "members": [{"member": "Ru(CO)", "BEB on Hartree–Fock's levels": 9.43, "BEB on G₀W₀'s levels": 11.1}, {"member": "RuCl(CO)", "note": "The doublet of RuCl(CO) lies too close to its quartet to be sure of its spin.", "BEB on Hartree–Fock's levels": 10.8, "BEB on G₀W₀'s levels": 12.5}, {"member": "RuCl2(CO)", "BEB on Hartree–Fock's levels": 12.9, "BEB on G₀W₀'s levels": 15.2}], "agreement": {"BEB on G₀W₀'s levels against BEB on Hartree–Fock's levels": {"on_each_member's_sign": {"agree": 3, "disagree": 0}, "on_each_pair's_order": {"agree": 3, "disagree": 0}, "mean_difference": 1.89, "mean_absolute_difference_as_percent_of_the_mean_size": 17.1, "mean_absolute_difference_in_changes_between_members_as_percent_of_their_mean_size": 18.2}}}, {"quantity": "the mean static electronic polarisability, in Å³", "methods_and_checks": ["ωB97M-V without its VV10 term, in PySCF, with all electrons in x2c-TZVPPall and diffuse functions. The polarisability is the electronic part alone, from the dipole in small static fields. The check that follows covers only the members that are marked as within it. On 16 measured polarisabilities (of hydrides, halides, three metallocenes and OsO4), ωB97M-V is off by a mean of 0.31 Å³ (3.6%), which passes the limit of 6% that was set beforehand, as do its trends."], "members": [{"member": "Ru(CO)", "ωB97M-V": 8.11}, {"member": "RuCl(CO)", "note": "The doublet of RuCl(CO) lies too close to its quartet to be sure of its spin.", "ωB97M-V": 10.3}, {"member": "RuCl2(CO)", "ωB97M-V": 12.1}]}]}